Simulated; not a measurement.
{"formula": "SrAlSi", "space_group": "P-6m2", "property": "thermal expansion", "method": {"name": "the quasi-harmonic approximation to first order (Grüneisen's relation), by finite displacements in r²SCAN", "program": "The DFT code for the forces and stresses, with our own scripts for the phonons and their sums", "known_error": "In our test of r²SCAN on 24 metals, mostly elements, the mean coefficient near 300 K was typically 10% from the measured one, and nine in ten were within 27%, while along an axis r²SCAN and PBEsol differed by up to 7 × 10⁻⁶/K in seven metals, and by 17 in a layered one."}, "notes": ["The phonons are frozen waves at 8 special wavevectors, in supercells of up to 18 atoms, with the crystal pulled and pushed by up to 0.8%.", "The modes and the stiffness are kept as at 0 K, so above 300 K a real crystal's coefficient usually rises further than these do.", "The full quasi-harmonic approximation, which lets the crystal soften as it swells, is no surer than the first order. Here the full approximation takes each frequency as a straight line in the strain. In our test on seven cubic crystals, a fifth to a third of its rise over the first-order value came from that simplification.", "The listed modes are at the volume of 0 K, and their Grüneisen parameters are for pressure from all sides. A single mode's is less sure than a group's, above all at a low frequency.", "In a metal the axes are much less sure than their mean.", "Left out are defects, melting and other changes of phase, and any anharmonicity beyond the modes' shift with strain.", "A mean coefficient is over the directions, and at one temperature unless a range is named. The bulk moduli are Reuss's bound. Those at 0 and 300 K are the static lattice's at those temperatures' volumes, so they have only the softening that comes from swelling. The modes are grouped by frequency, and their Grüneisen parameters are weighted by heat capacity. Those, the thermal pressures and any compliances are at the volume of 0 K with zero-point motion, and the mean coefficient is the thermal pressure over three times the modulus there.", "Wavevectors q are in the reciprocal axes of the conventional cell."], "caution": "Some of these results are doubtful; see the notes after them.", "structure": {"cell": {"a": 4.257, "c": 4.763}, "sites": [["Sr", "1a", 0, 0, 0], ["Al", "1d", "1/3", "2/3", 0.5], ["Si", "1f", "2/3", "1/3", 0.5]], "relaxed_in": "r²SCAN", "starting_structure": "a calculated one from the Materials Project"}, "values": {"mean_linear_expansion_at_300_K_1e-6_per_K": 13.8, "expansion_by_axis_at_300_K_1e-6_per_K": {"a": 6.1, "b": 6.1, "c": 29}, "thermal_pressure_by_axis_at_300_K_MPa_per_K": {"a": 1.7, "b": 1.7, "c": 2.4}, "compliances_at_0_K_per_TPa": {"S11 + S12": 5.82, "S13": -1.62, "S33": 14.3}, "mean_linear_expansion_by_temperature_1e-6_per_K": {"100 K": 9.4, "200 K": 12.7, "300 K": 13.8, "400 K": 14.3, "500 K": 14.6, "700 K": null, "1000 K": null, "1300 K": null}, "mean_linear_expansion_from_300_to_1000_K_1e-6_per_K": null, "fully_quasi_harmonic_expansion_at_300_K_1e-6_per_K": 14.9, "electrons_part_of_expansion_1e-6_per_K": 0.1, "mean_gruneisen_parameter_at_300_K": 1.4, "mean_frequency_by_third_of_the_modes_cm-1": {"lowest": 95, "middle": 150, "highest": 348}, "gruneisen_parameter_by_third_of_the_modes": {"lowest": 1.5, "middle": 1.6, "highest": 1.0}, "part_of_mean_expansion_by_third_of_the_modes_1e-6_per_K": {"lowest": 5.3, "middle": 5.6, "highest": 2.9}, "thermal_pressure_at_300_K_MPa_per_K": 2.1, "zero_point_swelling_percent_of_volume": 0.57, "volume_at_300_K_Å3_per_atom": 25.28, "density_at_300_K_g_per_cm3": 3.12, "static_bulk_modulus_GPa": 52, "bulk_modulus_at_0_K_GPa": 51, "bulk_modulus_at_300_K_GPa": 50, "heat_capacity_at_constant_pressure_at_300_K_J_per_K_mol_atoms": 23.4, "specific_heat_at_300_K_J_per_g_K": 0.492, "electrons_part_of_heat_capacity_J_per_K_mol_atoms": 0.3, "calculated_wavevectors": [{"at": "q = (1/6, 0, 0)", "percent_of_zone": 7.4, "modes_as_cm-1_and_gruneisen_parameter": [[52, 1.7], [54, 1.1], [84, 1.4], [122, 2.5], [157, 1.7], [175, 1.77], [178, 1.48], [419, 0.94], [424, 0.98]]}, {"at": "q = (1/6, 0, 1/3)", "percent_of_zone": 14.8, "modes_as_cm-1_and_gruneisen_parameter": [[74, 1.1], [89, 1.8], [92, 2.4], [113, 2.2], [145, 1.6], [161, 1.4], [179, 1.52], [420, 0.94], [423, 0.98]]}, {"at": "M", "percent_of_zone": 3.7, "modes_as_cm-1_and_gruneisen_parameter": [[97, 3.1], [102, 1.8], [115, 1.5], [142, 2.1], [151, 1.9], [156, 0.9], [320, 0.73], [349, 1.15], [406, 1.11]]}, {"at": "q = (1/2, 0, 1/3)", "percent_of_zone": 7.4, "modes_as_cm-1_and_gruneisen_parameter": [[85, 0.0], [105, 1.7], [114, 1.7], [127, 1.4], [153, 1.8], [158, 0.9], [317, 0.72], [350, 1.21], [404, 1.1]]}, {"at": "q = (1/6, 1/6, 0)", "percent_of_zone": 7.4, "modes_as_cm-1_and_gruneisen_parameter": [[83, 1.9], [87, 1.3], [108, 1.7], [116, 2.9], [169, 1.1], [169, 1.7], [223, 1.12], [394, 0.99], [416, 1.03]]}, {"at": "q = (1/6, 1/6, 1/3)", "percent_of_zone": 14.8, "modes_as_cm-1_and_gruneisen_parameter": [[75, 0.7], [99, 1.3], [103, 2.2], [115, 2.0], [160, 1.4], [168, 1.2], [228, 1.17], [394, 1.01], [414, 1.03]]}, {"at": "q = (1/3, 1/6, 0)", "percent_of_zone": 14.8, "modes_as_cm-1_and_gruneisen_parameter": [[102, 1.6], [105, 2.5], [112, 1.6], [132, 2.4], [157, 1.7], [179, 0.75], [287, 0.98], [355, 1.06], [408, 1.08]]}, {"at": "q = (1/3, 1/6, 1/3)", "percent_of_zone": 29.6, "modes_as_cm-1_and_gruneisen_parameter": [[83, 0.1], [109, 1.5], [114, 1.9], [124, 1.9], [154, 1.6], [181, 0.74], [289, 1.0], [355, 1.09], [407, 1.09]]}]}, "ground_state": {"method": "r²SCAN", "program": "dft", "energy_above_hull_meV_per_atom": 0, "magnetic_order": "none"}, "notes_on_the_results": {"notes": ["As a check, a set that samples the zone more coarsely (2 special wavevectors, in supercells of up to 12 atoms) gives a mean coefficient of 13.7 × 10⁻⁶/K and a mean Grüneisen parameter of 1.39, both at 300 K. Along an axis the two sets' coefficients differ by up to 1.1 × 10⁻⁶/K. Both sets were chosen by the learned potentials PET-MAD and PET-OMat, which give 11.2 and 17.1 × 10⁻⁶/K for the mean coefficient at 300 K, on structures that the potentials relaxed and DFT didn't.", "By 700 K its length along an axis has changed by over 1.7%, beyond which this first-order theory isn't trusted. At face value, and if the crystal stays solid, its mean coefficients in 10⁻⁶/K are 14.8 at 700 K, 15.1 at 1000 K, 15.2 at 1300 K and an average of 14.7 from 300 to 1000 K, none of which is counted as a result.", "In the coarser set of wavevectors, the Grüneisen parameters of the groups of modes differ by up to 0.13, and their mean frequencies by up to 1%.", "No mode at these wavevectors has a negative Grüneisen parameter.", "In DFT the crystal has no imaginary mode at the wavevectors that were calculated for these numbers, near the volume that zero-point motion gives it. The electrons are smeared by 0.25 eV, which can hide an instability that comes from states near the Fermi level. The crystal is stable throughout the zone in the learned potentials PET-MAD and PET-OMat, on structures that the potentials relaxed and DFT didn't. But in the learned potential PET-OMAD, which relaxes the structure in place of DFT, the crystal has an imaginary mode of 133i cm⁻¹ at rest or under a slight strain. None of the distortions that DFT tried, which a separate search in learned potentials chose and which were frozen in with nothing relaxed, lowers its energy by as much as 0.3 meV per atom. If it has a very soft mode after all, so few wavevectors miss what that adds.", "A separate calculation of its harmonic spectrum, by frozen waves, found no imaginary mode at its own wavevectors."]}, "run_times": {"this_property": ["The learned potential PET-OMAD, relaxation, and quasi-harmonic phonons in supercells (3-atom unit cell): 57 s on 4 vCPUs (AMD EPYC).", "The learned potential PET-MAD, relaxation, and quasi-harmonic phonons in supercells (3-atom unit cell): 65 s on 4 vCPUs (AMD EPYC).", "The learned potential PET-OMat, relaxation, and quasi-harmonic phonons in supercells (3-atom unit cell): 54 s on 4 vCPUs (AMD EPYC).", "The learned potential PET-MAD, search for soft phonons and shears in small supercells, with nothing relaxed (3-atom unit cell, 17 irreducible q-points): 34 s on 4 vCPUs (AMD EPYC).", "The learned potential PET-OMat, search for soft phonons and shears in small supercells, with nothing relaxed (3-atom unit cell, 17 irreducible q-points): 29 s on 4 vCPUs (AMD EPYC).", "r²SCAN single point, 28 runs: from 9 s (6 atoms, 864 k-points) to 42 s (12 atoms, 288 k-points) on 4 vCPUs (AMD EPYC), summing to 7.2 min.", "r²SCAN single point, 186 runs: from 6 s (12 atoms, 112 k-points) to 26 s (18 atoms, 72 k-points) on 16 vCPUs (AMD EPYC), summing to 42 min.", "Together these used 12 vCPU-hours."]}}